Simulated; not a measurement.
{"formula": "C6H8ClNO3", "space_group": "P2_1/c", "property": "effective masses", "method": {"name": "r²SCAN+rVV10 without spin–orbit coupling or phonons, as the bare bands' conductivity masses, averaged over each edge's carriers at 300 K", "program": "The DFT code and BoltzTraP2 26.3.1"}, "notes": ["A carrier's mass is the harmonic mean over directions.", "The distance to the next band is the least at one k-point, among the states within 0.1 eV of the edge.", "A density-of-states mass gives the effective density of states at 300 K, and can lie under the conductivity mass where a band isn't parabolic.", "Values are capped at 50 mₑ. A heavier mass is only rough, and the interpolation's noise can make it far too light.", "Coordinates of k are in the reciprocal axes of the conventional cell.", "The remaining notes are on the crystal's structure and ground state.", "In a crystal of molecules, the gap in r²SCAN+rVV10 was typically 35 to 45% narrower than by G₀W₀ in our tests."], "caution": "Some of these results are doubtful; see the notes after them.", "values": {"electron_mass_mₑ": 11, "electron_masses_by_direction_mₑ": {"at 2° from a": 5.1, "along b": 17, "at 2° from the normal to the ab plane": 45}, "electron_density_of_states_mass_mₑ": 13, "effective_density_of_conduction_states_at_300_K_per_cm3": 1.2e+21, "conduction_bottom_at": "zone-boundary point k = (0, 0.5, 0.5)", "distance_to_the_next_conduction_band_eV": 0.0, "hole_mass_mₑ": 27, "hole_masses_by_direction_mₑ": {"at 2° from a": 12, "along b": "over 50", "at 2° from the normal to the ab plane": "over 50"}, "hole_density_of_states_mass_mₑ": 18, "effective_density_of_valence_states_at_300_K_per_cm3": 1.8e+21, "valence_top_at": "Γ", "distance_to_the_next_valence_band_eV": 0.0}, "structure": {"cell": {"a": 6.767, "b": 8.31, "c": 14.349, "beta": 109.99}, "sites": [["C", "4e", 0.0027, 0.1028, 0.1903], ["C", "4e", 0.0594, 0.2034, 0.0459], ["C", "4e", 0.1187, 0.1015, 0.1268], ["C", "4e", 0.1702, 0.704, 0.3288], ["C", "4e", 0.1692, 0.2212, 0.9721], ["C", "4e", 0.2248, 0.6982, 0.9117], ["H", "4e", 0.0473, 0.0264, 0.2552], ["H", "4e", 0.1542, 0.6284, 0.0333], ["H", "4e", 0.2626, 0.7068, 0.2803], ["H", "4e", 0.2538, 0.024, 0.139], ["H", "4e", 0.3571, 0.6163, 0.9315], ["H", "4e", 0.3891, 0.1348, 0.9307], ["H", "4e", 0.4329, 0.1121, 0.7889], ["H", "4e", 0.4912, 0.7248, 0.1551], ["O", "4e", 0.1089, 0.1789, 0.4064], ["O", "4e", 0.3248, 0.1203, 0.9863], ["O", "4e", 0.4921, 0.1597, 0.8553], ["N", "4e", 0.1096, 0.7016, 0.9708], ["Cl", "4e", 0.3836, 0.4887, 0.1487]], "relaxed_in": "r²SCAN+rVV10", "starting_structure": "a measured one from the Crystallography Open Database"}, "ground_state": {"method": "r²SCAN+rVV10", "program": "dft", "energy_above_hull_meV_per_atom": 169, "magnetic_order": "none"}, "notes_on_the_results": {"notes": ["The conduction band comes within 0.02 eV of its bottom at the zone-boundary point k = (0, 0.5, 0) too.", "Two bands meet at the conduction bottom, to within 5 meV.", "The valence band comes within 0.02 eV of its top at the zone-boundary point k = (0, 0.5, 0) too.", "Holes, whose edge lies at Γ: 12.2 mₑ at 2° from a, 63 along b and 74 at 2° from the normal to the ab plane, with a harmonic mean of 27.0. Their band comes within 0.02 eV of that edge at the zone-boundary point k = (0, 0.5, 0), where the gap counts as direct. Their density-of-states mass, with all bands and valleys, is 17.5 mₑ. At the edge's own wavevector, the next band lies 0.02 eV lower. Among the states within 0.1 eV of the edge, that vertical distance falls to zero.", "HSE06 puts the conduction bottom at zone-boundary point k = (0, 0.5, 0), so the electrons' masses may differ from these.", "The remaining notes are on the crystal's structure and ground state.", "Its volume ends 6% smaller than in the measured structure from which it began. The calculation leaves out thermal and zero-point expansion."], "on_the_method": {"known_error": "We have no test on crystals of molecules or on bands as narrow as its electrons' and holes', whose masses depend strongly on the functional, and whose real carriers often hop as small polarons."}}, "run_times": {"this_property": ["r²SCAN+rVV10 single point with band energies, 6 runs (76 atoms, 18 k-points): from 11 s (bands at 1 k-point) to 3.0 min (bands at 320 k-points) on 16 vCPUs (Intel Xeon), summing to 8.5 min.", "BoltzTraP2, band interpolation and Boltzmann transport (76 atoms, 16 bands, 193 irreducible k-points): 5 s on 4 vCPUs (AMD EPYC).", "Together these used 2.3 vCPU-hours."]}}